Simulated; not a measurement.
{"formula": "YMgZn2", "space_group": "P6_3/mmc", "property": "relaxed structure and formation energy", "method": {"name": "r²SCAN", "program": "dft", "known_error": "On alloys and other crystals with few anions or none in our tests, it missed measured formation enthalpies by 0.05 eV per atom and volumes by 1.5% on average. Its competing phases and elements may have used any of our builds. Put on one zero, their energies agreed within 0.13 meV per atom in nine of ten, but about one magnetic run in fifty ended in another state."}, "notes": ["A learned potential took the relaxation's first steps, and DFT finished it. No distortion of lower symmetry was looked for, except any that an order of spins or orbitals brings, so the crystal may be unstable against one.", "The hull is built from a list of measured and predicted phases of these elements, in the same method. Most of those were relaxed by a learned potential and then loosely by DFT, which in a few left the potential's cell as it was.", "In our tests the cohesive energies of 22 transition metals missed by 0.4 eV per atom on average, and a compound carries its elements' errors in proportion.", "The states at the Fermi level are averaged over about 0.1 eV.", "The formation energy is relative to hcp Y (ferromagnetic in r²SCAN, unlike the real metal; the moments lower that metal by about 40 meV per Y atom), hcp Mg and hcp Zn."], "structure": {"cell": {"a": 4.689, "c": 8.427}, "sites": [["Y", "2c", "1/3", "2/3", 0.25], ["Mg", "2a", 0, 0, 0], ["Zn", "4f", "1/3", "2/3", 0.5972]], "relaxed_in": "r²SCAN", "before_relaxation": {"source": "a calculated one from the Open Quantum Materials Database", "space_group": "P6_3/mmc", "cell": {"a": 4.696, "c": 8.481}, "sites": [["Y", "2c", "1/3", "2/3", 0.25], ["Mg", "2a", 0, 0, 0], ["Zn", "4f", "1/3", "2/3", 0.5964]]}}, "values": {"formation_energy_eV_per_atom": -0.35, "energy_above_hull_meV_per_atom": 11, "cohesive_energy_eV_per_atom": 2.54, "band_gap_eV": 0.0, "states_at_fermi_level_per_eV_per_atom": 0.27, "unenhanced_sommerfeld_coefficient_mJ_per_K2_per_mol_of_atoms": 0.64, "density_g_per_cm3": 5.05, "volume_Å3_per_atom": 20.06, "magnetic_order": "none", "dimensions_of_bonding": 3, "is_polar": false, "nearest_neighbours_Å": {"Zn–Zn": 2.57, "Mg–Zn": 2.83, "Y–Zn": 2.93}, "neighbours": {"Y": "8 Zn (2 at 2.93 and 6 at 3.00 Å) and 6 Mg at 3.43 Å", "Mg": "6 Zn at 2.83 Å and 6 Y at 3.43 Å", "Zn": "4 Zn (1 at 2.57 and 3 at 3.16 Å), 3 Mg at 2.83 Å and 4 Y (1 at 2.93 and 3 at 3.00 Å)"}, "lowest_mixture_of_other_formulas": [{"formula": "YZn2", "space_group": "Imma", "share_of_atoms": 0.75, "formation_energy_eV_per_atom": -0.453, "structure_is_by_analogy": true}, {"formula": "Mg", "share_of_atoms": 0.25}], "energy_above_that_mixture_meV_per_atom": -11}, "notes_on_the_results": {"notes": ["The crystal lies 11 meV per atom above another structure of this formula, one from the Materials Project in space group Fm-3m. That structure has a formation energy of −0.361 eV per atom and 19.5 Å³ per atom, and is listed with 4 atoms in its primitive cell. On its own mesh of k-points, that structure's gap is zero in r²SCAN.", "No lower state came from starting with parallel or opposed spins.", "Its electrons could fill whole bands, but these overlap the next by at least 1.83 eV."]}, "run_times": {"relaxation_and_ground_state": ["The learned potential PET-MAD, first guess at the structure, which DFT may not use (8 atoms): 16 s on 4 vCPUs (AMD EPYC).", "r²SCAN single point, 8 runs (8 atoms): from 6 s (320 k-points, light settings) to 13 s (320 k-points, spin-polarised, light settings) on 4 vCPUs (AMD EPYC), summing to 73 s.", "r²SCAN single point, 3 runs (16 atoms, spin-polarised, light settings): from 8 s (192 k-points) to 11 s (160 k-points) on 16 vCPUs (AMD EPYC), summing to 30 s.", "r²SCAN relaxation (8 atoms, 320 k-points, 5 steps): 11 s on 4 vCPUs (AMD EPYC).", "r²SCAN single point with band energies (8 atoms, 405 k-points, bands at 128 k-points): 16 s on 4 vCPUs (AMD EPYC).", "Together these used 16 vCPU-minutes."]}}